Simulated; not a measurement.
{"formula": "Ba2PdAsH", "space_group": "P2_1/m", "property": "relaxed structure and formation energy", "method": {"name": "r²SCAN+rVV10", "program": "dft"}, "notes": ["A learned potential took the relaxation's first steps, and DFT finished it. No distortion of lower symmetry was looked for, except any that an order of spins or orbitals brings, so the crystal may be unstable against one.", "The hull is built from a list of measured and predicted phases of these elements, in the same method. Most of those were relaxed by a learned potential and then loosely by DFT, which in a few left the potential's cell as it was.", "In our tests the cohesive energies of 22 transition metals missed by 0.4 eV per atom on average, and a compound carries its elements' errors in proportion.", "The formation energy leaves out zero-point energy, which matters with so much hydrogen.", "A label such as Ba1 counts that element's sites, in the structure's order.", "The formation energy is relative to bcc Ba, fcc Pd (ferromagnetic in r²SCAN+rVV10, unlike the real metal; the moments lower that metal by about 10 meV per Pd atom), grey As and H₂ molecules.", "Our list of phases has no other structure of this formula, so none was compared."], "caution": "Some of these results are doubtful; see the notes after them.", "structure": {"cell": {"a": 6.792, "b": 4.557, "c": 8.82, "beta": 107.89}, "sites": [["Ba", "2e", 0.2242, 0.25, 0.4149], ["Ba", "2e", 0.2494, 0.25, 0.9551], ["Pd", "2e", 0.5673, 0.25, 0.7644], ["As", "2e", 0.6578, 0.25, 0.2935], ["H", "2e", 0.8332, 0.25, 0.8411]], "relaxed_in": "r²SCAN+rVV10", "before_relaxation": {"source": "a calculated one from the Alexandria database", "space_group": "P2_1/m", "cell": {"a": 6.943, "b": 4.596, "c": 8.954, "beta": 108.2}, "sites": [["Ba", "2e", 0.2268, 0.25, 0.4175], ["Ba", "2e", 0.2481, 0.25, 0.9521], ["Pd", "2e", 0.5733, 0.25, 0.7656], ["As", "2e", 0.6493, 0.25, 0.291], ["H", "2e", 0.836, 0.25, 0.8402]]}}, "values": {"formation_energy_eV_per_atom": -0.959, "energy_above_hull_meV_per_atom": 15, "cohesive_energy_eV_per_atom": 3.82, "band_gap_eV": 0.32, "gap_is_direct": false, "least_direct_gap_eV": 0.71, "density_g_per_cm3": 5.84, "volume_Å3_per_atom": 25.97, "magnetic_order": "none", "dimensions_of_bonding": 3, "is_polar": false, "nearest_neighbours_Å": {"Pd–H": 1.72, "Ba–H": 2.69, "Pd–As": 2.7}, "neighbours": {"Ba1": "2 H at 3.15 Å, 3 Pd (1 at 3.24 and 2 at 3.33 Å) and 4 As (2 at 3.34, 1 at 3.43 and 1 at 3.66 Å) [BaH₂As₄ octahedron, uneven bonds, angles 73 to 102°]", "Ba2": "3 H (1 at 2.69 and 2 at 3.06 Å), 3 Pd (1 at 3.12 and 2 at 3.31 Å) and 3 As (2 at 3.35 and 1 at 3.39 Å) [BaH₃As₃ octahedron, uneven bonds, angles 74 to 108°]", "Pd": "1 H at 1.72 Å and 2 As at 2.70 Å (As–Pd–As 115°) [PdHAs₂ trigonal plane]", "As": "2 Pd at 2.70 Å (115° apart) and 7 Ba at 3.34 to 3.66 Å", "H": "1 Pd at 1.72 Å and 5 Ba (1 at 2.69, 2 at 3.06 and 2 at 3.15 Å)"}, "shortest_distances_of_other_pairs_Å": {"Ba–Ba": 3.97}, "lowest_mixture_of_other_formulas": [{"formula": "Ba5As3H", "space_group": "P6_3/mcm", "share_of_atoms": 0.45, "formation_energy_eV_per_atom": -1.269, "structure_is_by_analogy": true}, {"formula": "BaPdH3", "space_group": "I4/mcm", "share_of_atoms": 0.25, "formation_energy_eV_per_atom": -0.574, "structure_is_from": "OQMD"}, {"formula": "BaPd2", "space_group": "Fd-3m", "share_of_atoms": 0.15, "formation_energy_eV_per_atom": -0.657, "structure_is_from": "the Materials Project"}, {"formula": "BaPdAs", "space_group": "P-6m2", "share_of_atoms": 0.15, "formation_energy_eV_per_atom": -1.069, "structure_is_from": "the Materials Project"}], "energy_above_that_mixture_meV_per_atom": 15}, "notes_on_the_results": {"notes": ["With a gap as narrow as this crystal's, r²SCAN+rVV10 can put the wrong valley lowest, as it does in Ge.", "Through its 4 As and 2 H, Ba1 shares a face with 1 Ba, edges with 9 Ba and 3 Pd, and corners with 11 Ba (Ba–As/H–Ba 124 to 163°) and 4 Pd. Through its 3 As and 3 H, Ba2 shares a face with 1 Ba, edges with 9 Ba and 3 Pd, and corners with 9 Ba (Ba–As/H–Ba 124 to 163°) and 3 Pd. Through its 2 As and 1 H, Pd shares edges with 6 Ba, and corners with 7 Ba and 2 Pd (Pd–As–Pd 115°).", "No moments survive from a start with parallel spins.", "The band gap is indirect, from Γ to a point near k = (0.19, 0, −0.51). The least direct gap lies at a point near k = (0.13, 0, −0.38). Here k is in the reciprocal axes of the conventional cell.", "In r²SCAN+rVV10, a gap as narrow as this crystal's is often half the real one, or less."], "on_the_method": {"known_error": "On compounds with a large volume per atom in our tests, it missed measured formation enthalpies by 0.06 eV per atom and volumes by 1.7% on average. Its competing phases and elements may have used any of our builds. Put on one zero, their energies agreed within 0.13 meV per atom in nine of ten, but about one magnetic run in fifty ended in another state."}}, "run_times": {"relaxation_and_ground_state": ["The learned potential PET-MAD, first guess at the structure, which DFT may not use (10 atoms): 15 s on 4 vCPUs (AMD EPYC).", "r²SCAN+rVV10 single point, 2 runs (10 atoms): 20 s (36 k-points, spin-polarised) and 28 s (144 k-points) on 4 vCPUs (Intel Xeon).", "r²SCAN+rVV10 single point (10 atoms, 192 k-points): 8 s on 16 vCPUs (Intel Xeon).", "r²SCAN+rVV10 relaxation (10 atoms, 80 k-points, 6 steps): 16 s on 16 vCPUs (Intel Xeon).", "r²SCAN+rVV10 single point with band energies, 2 runs (10 atoms, 96 k-points): 12 s (bands at 156 k-points) and 13 s (bands at 41 k-points) on 16 vCPUs (Intel Xeon).", "r²SCAN+rVV10 single point with band energies (10 atoms, 96 k-points, bands at 20 k-points): 22 s on 4 vCPUs (Intel Xeon).", "Together these used 19 vCPU-minutes."]}}